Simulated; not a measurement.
{"formula": "ZnFeIrO6", "space_group": "P-31c", "property": "magnetic ground state among collinear orders", "method": {"name": "r²SCAN", "program": "The DFT code, and the DFT code for spin–orbit coupling, in r²SCAN's locally collinear form", "known_error": "On insulators without a U in our tests, it told rightly whether a magnet has a net moment or is an antiferromagnet in 124 of 135, missed measured ordered moments by 0.4 μB on average, and gave an order to 9 of 22 that really have none. Its competing phases and elements may have used any of our builds. Put on one zero, their energies agreed within 0.13 meV per atom in nine of ten, but about one magnetic run in fifty ended in another state."}, "notes": ["The moments are spins alone, and a site's is that within a sphere whose radius is about 0.4 of its atom's shortest bond. That holds only a third to three quarters of a 4d or 5d ion's spin.", "The values with spin–orbit coupling rest on a further run, with no atom moved and the spins started along c. All the others leave it out.", "The ground state's two gaps alone don't show whether spin–orbit coupling has inverted the bands.", "With spin–orbit coupling a gap in r²SCAN is usually too narrow, unless the bands are inverted, so it needn't be nearer the real one than the gap without.", "The magnetic orders were compared without spin–orbit coupling, which is strong on Ir, and can change which is lowest."], "caution": "Some of these results are doubtful; see the notes after them.", "structure": {"cell": {"a": 4.947, "c": 8.722}, "sites": [["Zn", "2b", 0, 0, 0], ["Fe", "2c", "1/3", "2/3", 0.25], ["Ir", "2d", "2/3", "1/3", 0.25], ["O", "12i", -0.0141, 0.3459, 0.634]], "relaxed_in": "r²SCAN", "starting_structure": "a calculated one from the Alexandria database"}, "values": {"magnetic_order": "antiferromagnetic", "kind_of_order_is_decided_in_this_method": true, "net_moment_μB_per_formula_unit": 0.0, "site_moments_μB": {"Fe": [2.06, -2.06], "Ir": [0.77, -0.77], "O": [0.22, -0.22]}, "with_spin_orbit": {"sizes_of_spin_moments_μB": {"Fe": 2.06, "Ir": 0.71, "O": 0.21}}, "without_it_on_the_same_k_points": {"sizes_of_spin_moments_μB": {"Fe": 2.05, "Ir": 0.78, "O": 0.22}}, "list_of_orders": [{"order": "the ground state's order (spins opposed in none of the Fe–Ir pairs at 2.86 Å and all at 4.36 Å)", "energy_meV_per_magnetic_atom": -9.7}, {"order": "spins opposed in none of the Fe–Ir pairs at 2.86 Å and half at 4.36 Å", "energy_meV_per_magnetic_atom": -5.1}, {"order": "parallel spins", "energy_meV_per_magnetic_atom": 0}, {"order": "spins opposed in 1/3 of the Fe–Ir pairs at 2.86 Å and all at 4.36 Å", "energy_meV_per_magnetic_atom": 38}, {"order": "spins opposed in all of the Fe–Ir pairs at 2.86 Å and none at 4.36 Å", "energy_meV_per_magnetic_atom": 109}]}, "ground_state": {"method": "r²SCAN", "program": "The DFT code, and the DFT code for spin–orbit coupling, in r²SCAN's locally collinear form", "energy_above_hull_meV_per_atom": 60}, "notes_on_the_results": {"notes": ["By their coarse meshes of k-points, the list's energies can be several meV off.", "Spins are parallel out to 2.86 Å, and opposed in all of the Fe–Ir pairs at 4.36 Å and in none of the Fe–Fe pairs at 4.95 Å. The spins form alternating (001) layers, 4.4 Å apart.", "This is the lowest state found from 20 collinear starts. The list's distances and energies, per Fe or Ir atom, are from rougher runs with fewer k-points, on the structure relaxed from parallel spins. With the two compared states relaxed and with the full k-points, this state lies 9.8 meV per Fe or Ir atom below parallel spins. The list leaves out further states, from +39 up. In the list, the states at +38 and +109 are metals.", "Without a U, the gap in r²SCAN of a compound with moments on an open d shell can be several times too narrow.", "The two runs' gaps are 0.23 eV with the coupling and 0.35 eV without it.", "With spin–orbit coupling, Ir's spin density can point many ways within each atom, and r²SCAN has no unique form for that. The run with it takes the locally collinear form, which follows the spin's direction at each point. The gap and Ir's spin can depend strongly on that choice, and on the code. The projected form, which is the DFT code's default and takes only the spin along one axis, tends to give narrower gaps, and the multicollinear form wider ones. None is known to be the most accurate.", "The integral of the spin density's size, whatever its direction, is 4.77 μB per formula unit with the coupling and 4.90 without it."]}}